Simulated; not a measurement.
{"formula": "Cu3Ir3S8", "space_group": "R-3m", "property": "electric field gradients and quadrupole couplings", "method": {"name": "r²SCAN", "program": "dft", "known_error": "These runs use's own PAW data, which differ from the ground state's."}, "notes": ["The gradients are for atoms at rest. Vzz is the tensor's principal value of largest size. A coupling is the size of eQVzz/h, for the isotope's tabulated quadrupole moment Q (Stone, IAEA, INDC(NDS)-0833, 2021). A site's number counts its element's sites in the structure's order.", "Spin–orbit coupling is left out, which can move the gradients at and beside Ir. In our tests it moved some heavy elements' by next to nothing, and Bi's in Bi₂Se₃ by over half."], "caution": "Some of these results are doubtful; see the notes after them.", "values": {"sites": {"Cu1": {"Vzz_1e21_V_per_m2": 0.45, "asymmetry": 0.0, "isotope": "63Cu", "quadrupole_coupling_size_MHz": 2.37, "highest_NQR_line_MHz": 1.19}, "Cu2": {"Vzz_1e21_V_per_m2": 0.15, "asymmetry": 0.0, "isotope": "63Cu", "quadrupole_coupling_size_MHz": 0.795, "highest_NQR_line_MHz": 0.398}, "Ir": {"Vzz_1e21_V_per_m2": -13.4, "asymmetry": 0.19, "Vzz_axis": "at right angles to c", "isotope": "191Ir", "quadrupole_coupling_size_MHz": 264, "highest_NQR_line_MHz": 133}, "S1": {"Vzz_1e21_V_per_m2": -1.39, "asymmetry": 0.0, "isotope": "33S", "quadrupole_coupling_size_MHz": 2.34, "highest_NQR_line_MHz": 1.17}, "S2": {"Vzz_1e21_V_per_m2": -2.47, "asymmetry": 0.93, "isotope": "33S", "quadrupole_coupling_size_MHz": 4.15, "highest_NQR_line_MHz": 2.36}}}, "structure": {"cell": {"a": 7.003, "c": 16.779}, "sites": [["Cu", "3a", 0, 0, 0], ["Cu", "6c", 0, 0, 0.3786], ["Ir", "9d", 0.5, 0, 0.5], ["S", "6c", 0, 0, 0.2404], ["S", "18h", 0.1551, 0.8449, 0.0878]], "relaxed_in": "r²SCAN", "starting_structure": "a calculated one from the Alexandria database"}, "ground_state": {"method": "r²SCAN", "program": "dft", "energy_above_hull_meV_per_atom": 44, "magnetic_order": "none"}, "notes_on_the_results": {"notes": ["By Löwdin's projections in the DFT code, Ir's d orbitals hold 7.77 electrons, and dxy + dx²−y² − (dxz + dyz)/2 − dz² is −0.11, with z along the axis of Vzz. These counts move charge from anions to cations, so they compare only between sites with like neighbours, and to about 0.03 electron. A positive imbalance makes Vzz more positive, but uneven p orbitals, which aren't counted, often outweigh it.", "The gradient at Ir is less sure than the known error says.", "At Cu1, Cu2, S1 and S2, a coarser mesh of k-points may change the gradient by up to a quarter, or by 0.04 × 10²¹ V/m² where it is small.", "Where the asymmetry is near 1, Vzz's sign and axis say little."]}, "run_times": {"this_property": ["r²SCAN single point with electric field gradients (14 atoms, 9×9×9 k-mesh): 83 s on 4 vCPUs (Intel Xeon).", "r²SCAN single point with electric field gradients on a coarser k-mesh as a check (14 atoms, 7×7×7 k-mesh): 15 s on 4 vCPUs (Intel Xeon).", "r²SCAN single point (14 atoms, 7×7×7 k-mesh): 32 s on 4 vCPUs (AMD EPYC).", "Together these used 8.7 vCPU-minutes."]}}